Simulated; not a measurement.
{"formula": "CsInVCl6", "space_group": "P312", "property": "relaxed structure and formation energy", "method": {"name": "r²SCAN+U+rVV10 (U = 1 eV on V)", "program": "dft", "known_error": "On oxides and halides with a U in our tests, it missed measured formation enthalpies by 0.03 eV per atom and volumes by 2% on average. Its competing phases and elements may have used any of our builds. Put on one zero, their energies agreed within 0.13 meV per atom in nine of ten, but about one magnetic run in fifty ended in another state."}, "notes": ["A learned potential took the relaxation's first steps, and DFT finished it. No distortion of lower symmetry was looked for, except any that an order of spins or orbitals brings, so the crystal may be unstable against one.", "The hull is built from a list of measured and predicted phases of these elements, in the same method. Most of those were relaxed by a learned potential and then loosely by DFT, which in a few left the potential's cell as it was.", "The energies of the metals with a U, and of O₂, F₂ and Cl₂, each have a shift that is fitted to measured formation enthalpies.", "The formation energy is relative to bcc Cs, fcc In, V's fitted energy and Cl₂'s fitted energy.", "Our list of phases has no other structure of this formula, so none was compared.", "Its gap is called direct or indirect in the zone of the magnetic cell, which is twice as large as the crystal's primitive cell and folds its bands.", "In our tests on five chlorides and bromides, the gap in r²SCAN with a U was up to 1.5 eV too narrow.", "r²SCAN+U+rVV10 can choose the wrong magnetic order, or give one to a crystal that really has none."], "values": {"formation_energy_eV_per_atom": -1.685, "energy_above_hull_meV_per_atom": 30, "band_gap_eV": 2.19, "gap_is_direct": true, "least_direct_gap_eV": 2.19, "density_g_per_cm3": 2.99, "volume_Å3_per_atom": 31.53, "magnetic_order": "antiferromagnetic", "kind_of_order_is_decided_in_this_method": true, "net_moment_μB_per_formula_unit": 0.0, "dimensions_of_bonding": 3, "is_polar": false, "nearest_neighbours_Å": {"V–Cl": 2.49, "In–Cl": 2.53, "Cs–Cl": 3.42}, "neighbours": {"Cs": "6 Cl at 3.42 Å", "In": "6 Cl at 2.53 Å [InCl₆ octahedron, angles 83 to 95°]", "V": "6 Cl at 2.49 Å [VCl₆ octahedron, angles 85 to 95°]", "Cl": "1 V at 2.49 Å, 1 In at 2.53 Å (V–Cl–In 96°) and 1 Cs at 3.42 Å"}, "shortest_distances_of_other_pairs_Å": {"In–V": 3.74}, "lowest_mixture_of_other_formulas": [{"formula": "Cs3In2Cl9", "space_group": "R-3c", "share_of_atoms": 0.518, "formation_energy_eV_per_atom": -1.87, "structure_is_from": "the Materials Project"}, {"formula": "VCl2", "space_group": "P-3m1", "share_of_atoms": 0.333, "formation_energy_eV_per_atom": -1.623, "structure_is_from": "the Materials Project"}, {"formula": "InCl3", "space_group": "C2/m", "share_of_atoms": 0.148, "formation_energy_eV_per_atom": -1.377, "structure_is_by_analogy": true}], "energy_above_that_mixture_meV_per_atom": 30}, "structure": {"cell": {"a": 6.481, "c": 7.801}, "sites": [["Cs", "1a", 0, 0, 0], ["In", "1d", "1/3", "2/3", 0.5], ["V", "1f", "2/3", "1/3", 0.5], ["Cl", "6l", 0.3673, 0.0048, 0.3169]], "relaxed_in": "r²SCAN+U+rVV10 (U = 1 eV on V)", "before_relaxation": {"source": "a calculated one from the Alexandria database", "space_group": "P312", "cell": {"a": 6.631, "c": 7.82}, "sites": [["Cs", "1a", 0, 0, 0], ["In", "1d", "1/3", "2/3", 0.5], ["V", "1f", "2/3", "1/3", 0.5], ["Cl", "6l", 0.3783, 0.0132, 0.3185]]}}, "notes_on_the_results": {"notes": ["Through its 6 Cl, In shares edges with 3 V. Through its 6 Cl, V shares edges with 3 In. That count leaves out Cs.", "Occupations of the d shells' natural orbitals, out of 1 for each spin, with U = 1 eV on V: V, majority 0.98 × 3, 0.16 × 2 and minority 0.13 × 2, 0.03 × 3."]}, "run_times": {"relaxation_and_ground_state": ["The learned potential PET-OMat, first guess at the structure, which DFT may not use (9 atoms): 6 s on 4 vCPUs (AMD EPYC).", "r²SCAN+U+rVV10 single point, 6 runs (spin-polarised): from 19 s (9 atoms, 3×3×3 k-mesh, light settings) to 32 s (18 atoms, 12 k-points, light settings) on 4 vCPUs (Intel Xeon), summing to 2.5 min.", "r²SCAN+U+rVV10 single point, 2 runs (spin-polarised): 16 s (9 atoms, 180 k-points) and 38 s (18 atoms, 90 k-points) on 16 vCPUs (Intel Xeon).", "r²SCAN+U+rVV10 relaxation (9 atoms, 48 k-points, spin-polarised, 5 steps): 12 s on 16 vCPUs (Intel Xeon).", "r²SCAN+U+rVV10 single point (9 atoms, 3×3×3 k-mesh, light settings): 32 s on 4 vCPUs (Intel Xeon).", "r²SCAN+U+rVV10 single point with band energies, 2 runs (18 atoms, 90 k-points, spin-polarised): 36 s (bands at 56 k-points) and 52 s (bands at 10 k-points) on 16 vCPUs.", "Together these used 54 vCPU-minutes."]}}